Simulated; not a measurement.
{"formula": "InN", "space_group": "P6_3mc", "property": "a calculation that gave no result", "of": {"calculation": "the study of a defect in DD-RSH-CAM", "settings": {"put": "vacancy", "on": "N", "light": true}}, "method": {"name": "the study of a defect in DD-RSH-CAM, for the crystal as relaxed in r²SCAN", "program": "dft"}, "caution": "The crystal's structure or ground state is in some doubt; see the notes after the results.", "structure": {"cell": {"a": 3.548, "c": 5.722}, "sites": [["In", "2b", "1/3", "2/3", 0], ["N", "2b", "1/3", "2/3", 0.3794]], "relaxed_in": "r²SCAN", "starting_structure": "a measured one from the Crystallography Open Database"}, "ground_state": {"method": "r²SCAN", "program": "dft", "energy_above_hull_meV_per_atom": 0, "magnetic_order": "none"}, "notes_on_the_results": {"notes": ["In r²SCAN the crystal has almost no gap, so it has no permittivity from which to take a share of exact exchange.", "The remaining notes are on the crystal's structure and ground state.", "In r²SCAN, a gap as narrow as this crystal's is often half the real one, or less."]}}